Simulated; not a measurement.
{"material": "amorphous Al₂Sr₂O₅ on SiGe", "family": "amorphous insulators on silicon, germanium and other cubic channels", "design": {"channel": "SiGe", "host": "Sr", "guest": "Al", "share": 0.5, "nitrogen": 0}, "what": "band alignment of amorphous Al₂Sr₂O₅ and SiGe(001), as the mean of 10 stacks", "method": "A stack is periodic, with two abrupt interfaces on SiGe(001), and has no native oxide, interlayer or hydrogen. No fixed charge is added. The insulator has just enough extra anions to take the electrons of the faces' cut bonds. The channel is an unstrained, ordered cell of eight atoms, and not a random alloy. The insulator was melted and quenched between the faces by the learned potential PET-MAD, with every mass set to 25 u, under restraints that keep the channel whole, its back bonds free of anions, the anions apart and the film unpolarised. Then r²SCAN relaxed it for up to about eight steps at one k-point, with the channel's inner planes held, and lined up the two sides by the potentials at their atoms. The insulator's edges are medians over 6 cells of the glass alone, which PET-MAD quenched and r²SCAN relaxed. They are from PBE0 with 1/ε∞ of exact exchange, in one snapshot of PET-MAD's zero-point and 300 K vibrations. The channel's edges are HSE06's at r²SCAN's lattice, with the valence edge raised as spin–orbit coupling raises r²SCAN's. The code is our DFT code, but for the channel's lattice and spin–orbit shift and the glass's ε∞, which are VASP's. VASP is version 6.6.1, in our patched build r9 for the channel, and our patched build r10 for the permittivity. Stacks and cells of the glass are tested by their structures, with limits of our own, and those that fail are left out of the means. A stack fails if no chain of bonds leads through its insulator, if it holds a molecule of N₂, or if it partly crystallised. A cell of the glass fails for either of the last two reasons, and also counts as partly crystallised if neighbouring cations' bond-order vectors q₆ overlap by over 0.5 on average. One with a bond between two anions is also run in r²SCAN on 2×2×2 k-points, and fails unless it has a gap of at least 0.5 eV there. Any that fail several tests are counted under only one. The method's own check against measurements was made without these tests. PET-MAD gives forces in two ways, as the gradient of its energy and by a quicker direct prediction, which needn't agree with it. The glass alone was quenched with the gradient. The stacks, and the glasses in the method's own check against measurements, were quenched with the direct forces. On average, the middles of the stacks' films are 90% as dense as the glass. In 2 of the 10 stacks that count, the potential bends inside the channel as if that had lost electrons to the film. The optical permittivity is from r²SCAN in VASP.", "check_against_measurements": {"summary": "This method failed its check, against internal photoemission from one group on 12 channels and photoemission from seven groups on silicon. Between channels, a change in the insulator's conduction edge over the channel's valence edge was 0.68 eV off (root mean square), where 0.5 was allowed and predicting no change gives 0.70. A change of insulator was 0.69 eV off for electrons, against 0.64, and 0.87 for holes, against 0.92. Without silica, both were about twice as far off as predicting no change. Against internal photoemission, the conduction edges of insulators other than silica lay 0.5 eV too low on silicon, on average, and 0.5 eV too high on germanium. Barriers for holes were 0.7 eV too high on average, and Al₂O₃'s and HfO₂'s on silicon 0.9 to 2.3 eV too high. Nine of the alloy channels weren't compared, SiGe among them. The channel's gap, which the barrier for electrons subtracts, is unchecked, as are the density, the permittivity and the bonds.", "properties": {}}, "caveats": ["The potential feels no long-range field, and it sets where the ions near the interface end up, and so the interface's dipole. Melting eight pairs again in r²SCAN moved their mean barriers by up to 0.7 eV, and the standard errors leave that out.", "A stack has a gap if r²SCAN gives it over 0.3 eV at its one k-point. The others are averaged in, and the mean is unsound if they are the majority.", "By our own rule, a cell is partly crystallised if its cations' strongest Bragg peak is over half a perfect crystal's. Glassy ones have 0.15 to 0.4 of it, and some lie between.", "The hybrid's gaps of these glasses can miss those of real films by about 2 eV either way. Silica's is 9.9 eV against a measured 8.9 (Afanas'ev and Stesmans, 2000)."], "percent_of_stacks_with_a_gap": 80.0, "channel_gap_ev": 0.881, "values": {"electron_barrier_ev": 2.211, "hole_barrier_ev": 3.034, "insulator_gap_ev": 6.126, "density_g_cm3": 3.651, "optical_permittivity": 2.819}, "standard_errors_of_sampling": {"electron_barrier_ev": 0.128, "hole_barrier_ev": 0.114, "insulator_gap_ev": 0.089, "density_g_cm3": 0.038, "optical_permittivity": 0.02}, "standard_deviation_between_stacks_ev": 0.297, "with_the_glass_edges_from": {"r2scan": {"electron_barrier_ev": 1.424, "hole_barrier_ev": 1.355}, "hse06": {"electron_barrier_ev": 1.651, "hole_barrier_ev": 2.13}, "dielectric_dependent_pbe0_at_rest": {"electron_barrier_ev": 2.284, "hole_barrier_ev": 3.186}}, "tests_of_the_structures": {"stacks": {"calculated": 10, "passed": 10}, "cells_of_the_glass": {"calculated": 6, "passed": 6}}, "definitions": "The barrier for holes is the channel's valence edge less the insulator's, and that for electrons is the insulator's conduction edge less the channel's. By our own rule, the glass's valence edge passes over one filled level for every 20 anions, which in oxides usually puts it 0.2 to 0.7 eV under the highest, and with nitrogen can put it further. Its conduction edge passes over up to as many empty levels that are spread over fewer than ten atoms.", "run_times": ["r²SCAN and HSE06 on the channel's crystal in our DFT code (8 atoms): 40 s on 16 vCPUs (AMD EPYC).", "melt and quench of the insulator on the channel with PET-MAD, 10 runs (230 atoms): 912 to 2,206 s each on 16 vCPUs (AMD EPYC).", "r²SCAN relaxation of the stack in our DFT code, 10 runs (230 atoms): 194 to 868 s each on 16 vCPUs (AMD EPYC, Intel Xeon).", "melt, quench and vibrations of the glass with PET-MAD, on its energy's gradient, 6 runs (108 atoms): 2,146 to 4,028 s each on 4 vCPUs (AMD EPYC, Intel Xeon).", "r²SCAN relaxation of the glass in our DFT code, 6 runs (108 atoms): 80 to 471 s each on 16 vCPUs (AMD EPYC, Intel Xeon).", "levels of the glass in our DFT code, once with HSE06 and twice with dielectric-dependent PBE0, 6 runs (108 atoms): 180 to 767 s each on 16 vCPUs (AMD EPYC, Intel Xeon)."]}